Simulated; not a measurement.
{"formula": "BiMn2O5", "space_group": "Pbam", "property": "band gap", "method": {"name": "HSE06, without phonons or spin–orbit coupling, but for the values that name the coupling", "program": "dft", "known_error": "In our tests on 44 magnetic insulators of 3d metals, HSE06 missed the measured gap, mostly an edge of absorption, by 0.7 eV on average, and was usually too wide."}, "notes": ["Whether the gap is direct is judged in the zone of the magnetic cell, which is twice as large as the crystal's primitive cell and folds its bands.", "Excitations within a partly filled d shell can absorb light far below this gap.", "That is with the moments along c, and is only an estimate, since a magnet's band edges may be other states in the two methods.", "The remaining notes are on the crystal's structure and ground state.", "r²SCAN+U can choose the wrong magnetic order, or give one to a crystal that really has none."], "caution": "The crystal's structure or ground state is in some doubt; see the notes after the results.", "values": {"band_gap_eV": 2.6, "gap_type": "indirect, but nearly direct", "least_direct_gap_eV": 2.63, "band_gap_with_spin_orbit_eV": 2.52, "sizes_of_the_largest_moments_within_atomic_spheres_μB": {"Mn": 3.3}}, "measured": ["Measured: band gap 1.2 eV (approximate value)."], "structure": {"cell": {"a": 7.562, "b": 8.555, "c": 5.785}, "sites": [["Bi", "4g", 0.158, 0.3348, 0], ["Mn", "4e", 0, 0, 0.259], ["Mn", "4h", 0.0927, 0.6503, 0.5], ["O", "4f", 0, 0.5, 0.2859], ["O", "4g", 0.1543, 0.0561, 0], ["O", "4h", 0.1448, 0.0727, 0.5], ["O", "8i", 0.1128, 0.8004, 0.2531]], "relaxed_in": "r²SCAN+U (U = 1.7 eV on Mn)", "starting_structure": "a measured one from the Crystallography Open Database"}, "ground_state": {"method": "r²SCAN+U", "program": "dft", "energy_above_hull_meV_per_atom": 0, "band_gap_eV": 1.57, "band_gap_with_spin_orbit_eV": 1.5, "magnetic_order": "antiferromagnetic"}, "notes_on_the_results": {"notes": ["The gap with spin–orbit coupling is HSE06's, less the 0.08 eV that the coupling takes from the gap in r²SCAN+U on this structure.", "The remaining notes are on the crystal's structure and ground state.", "An atom of Mn has a shortest bond of 1.88 Å, against 1.73 in the starting structure. So it may have ended in a higher spin state than the real crystal's, and then the structure, moments and gap aren't the real one's."]}, "run_times": {"this_property": ["HSE06 single point with band energies (64 atoms, 8 k-points, bands at 4 k-points, spin-polarised): 2.9 min on 32 vCPUs (AMD EPYC)."]}}